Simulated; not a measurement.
{"formula": "C4H12Cl3CuN2", "space_group": "C2/c", "property": "effective masses", "method": {"name": "r²SCAN+rVV10 without spin–orbit coupling or phonons, as the bare bands' conductivity masses, averaged over each edge's carriers at 300 K", "program": "The DFT code and BoltzTraP2 26.3.1"}, "notes": ["A carrier's mass is the harmonic mean over directions.", "The distance to the next band is the least at one k-point, among the states within 0.1 eV of the edge.", "A density-of-states mass gives the effective density of states at 300 K, and can lie under the conductivity mass where a band isn't parabolic.", "Values are capped at 50 mₑ. A heavier mass is only rough, and the interpolation's noise can make it far too light.", "Coordinates of k are in the reciprocal axes of the conventional cell.", "The remaining notes are on the crystal's structure and ground state.", "r²SCAN binds monovalent Cu in halides too weakly against divalent Cu and the metal, by 0.3 to 0.5 eV for each Cu atom in our tests against measurement. So it makes the real CuCl, CuBr and CuI unstable, and halides with less Cu too stable.", "r²SCAN+rVV10 puts Cu's and Ag's filled d levels too high, so such a compound's gap is typically 0.6 to 1.1 eV too narrow, and can close."], "caution": "Some of these results are doubtful; see the notes after them.", "structure": {"cell": {"a": 10.824, "b": 6.694, "c": 12.05, "beta": 95.72}, "sites": [["N", "8f", 0.1934, 0.193, 0.3922], ["H", "8f", 0.0735, 0.1991, 0.518], ["H", "8f", 0.1174, 0.0442, 0.9767], ["H", "8f", 0.1211, 0.1963, 0.3298], ["H", "8f", 0.1686, 0.4936, 0.4325], ["H", "8f", 0.2196, 0.0506, 0.6643], ["H", "8f", 0.2609, 0.098, 0.3656], ["Cu", "4e", 0, 0.5642, 0.25], ["C", "8f", 0.1503, 0.1068, 0.4957], ["C", "8f", 0.2449, 0.3979, 0.412], ["Cl", "4e", 0, 0.8878, 0.25], ["Cl", "8f", 0.1056, 0.3666, 0.1405]], "relaxed_in": "r²SCAN+rVV10", "starting_structure": "a measured one from the Crystallography Open Database"}, "values": {"electron_mass_mₑ": 0.87, "electron_masses_by_direction_mₑ": {"at 7° from c": 0.73, "along b": 0.84, "at 7° from the normal to the bc plane": 1.1}, "electron_density_of_states_mass_mₑ": 0.86, "effective_density_of_conduction_states_at_300_K_per_cm3": 2e+19, "conduction_bottom_at": "Γ", "distance_to_the_next_conduction_band_eV": 0.52, "hole_mass_mₑ": 34, "hole_masses_by_direction_mₑ": {"at 2° from [10−1]": 22, "along b": 25, "at 8° from [101]": "over 50"}, "hole_density_of_states_mass_mₑ": 22, "effective_density_of_valence_states_at_300_K_per_cm3": 2.5e+21, "valence_top_at": "zone-boundary point k = (1, 0, 0)", "distance_to_the_next_valence_band_eV": 0.0}, "ground_state": {"method": "r²SCAN+rVV10", "program": "dft", "energy_above_hull_meV_per_atom": 105, "magnetic_order": "none"}, "notes_on_the_results": {"notes": ["The valence band comes within 0.02 eV of its top at Γ too.", "Holes, whose edge lies at the zone-boundary point k = (1, 0, 0): 22.5 mₑ at 2° from [10−1], 24.7 along b and 430 at 8° from [101], with a harmonic mean of 34.4. Their band comes within 0.02 eV of that edge at Γ, where the gap counts as direct. Their density-of-states mass, with all bands and valleys, is 21.7 mₑ. At the edge's own wavevector, the next band lies 0.06 eV lower. Among the states within 0.1 eV of the edge, that vertical distance falls to zero.", "A check of the slopes at some points suggests that the interpolation makes the holes about 12% too heavy."], "on_the_method": {"known_error": "We have no test on crystals of molecules or on bands as narrow as its holes', whose masses depend strongly on the functional, and whose real carriers often hop as small polarons."}}, "run_times": {"this_property": ["r²SCAN+rVV10 single point with band energies, 6 runs (44 atoms, 24 k-points): from 7 s (bands at 5 k-points) to 33 s (bands at 320 k-points) on 16 vCPUs (AMD EPYC), summing to 1.9 min.", "BoltzTraP2, band interpolation and Boltzmann transport (44 atoms, 6 bands, 363 irreducible k-points): 11 s on 4 vCPUs (Intel Xeon).", "Together these used 31 vCPU-minutes."]}}